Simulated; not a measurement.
{"film": "amorphous Ga–Zn oxide (Ga:Zn = 5:1)", "defect": "one added H", "method": "Plane-wave PAW DFT in VASP 6.6.1, with the potentials In_d, Ga_d_GW, Zn, O and H, at 450 eV, in a periodic amorphous cell of about 72 metal atoms, made self-consistent at the one k-point (¼, ¼, ¼). Each run begins with a rough one in PBEsol, which in a charged cell gives a BRMIX warning, as it starts from neutral atoms. Every run is a single point at a structure that r²SCAN relaxed in our DFT code, in a cell that a learned potential had quenched. A defect's structure is a minimum from a search about one site. It needn't be the lowest there, nor its charge the stable one. The cell has one defect for about 100 O, and a uniform background cancels any charge. Its O are matched to the perfect film's by the least movement, which also names any vacant site, and a distance from the defect is from the nearest of that site and its H. r²SCAN and LAK are meta-GGAs, and HSE06 is a screened hybrid. A shift is a core electron's binding energy, as XPS sees it, less its element's mean in the perfect cell. An initial-state shift has no hole, and is that of the depth of r²SCAN's 1s level, for the metals too. A shift with the hole comes from the cost in total energy of taking an electron from one atom's O 1s, In 3d, Ga 2p or Zn 2p shell and out of the cell, while the valence electrons relax, without spin, and the atoms and the other core electrons are held. That cost less the 1s level's depth is set against its mean over eight O, or two atoms of that metal, drawn at random from the perfect cell, and the difference is added to the initial-state shift. A defect's cell is aligned with the perfect one on the levels of the half of the atoms that lie furthest from the defect. The atoms described are any hydroxyl's O, the nearest metal to any H on metal and, where electrons are trapped, the nearby metal or pair of metals whose spheres gain most s electrons in r²SCAN. Beside an H, those must also match the metals that hold the electrons in our DFT code. If that leaves no O or no metal, the most changed one is added, which is that within 4 Å whose 1s level the defect moves most, up or down. In, Ga and Zn count as bonded to O within 2.65, 2.35 and 2.5 Å, and to H within 2.45, 2.2 and 2.25, and H to O within 1.3.", "film's_making": "The film is modelled by 8 cubic, periodic and stoichiometric cells of 174 atoms, with no surface and no hydrogen of their own. A learned potential cooled each from a melt, at 10 K/ps from 1,900 to 700 K, at no pressure. r²SCAN relaxed the cells to zero pressure, though a cube keeps a shear stress of about 1 GPa, and aged them: it put a vacancy (neutral, and +2) or a proton at each O, or a hydride beside each metal atom, relaxed, undid that and relaxed again, and kept any form that was over 0.04 eV lower with no O–O or metal–metal bond. A wider search can still find lower ones. A sputtered or ALD film isn't made so, and its structure may differ.", "known_errors": "An initial-state shift can have the wrong sign beside a defect: in our first 450 or so defects, r²SCAN's hole added 0.4 to 1.0 eV at a hydroxyl, and took 0.3 to 1.0 eV from a metal with trapped electrons, 0.2 ± 0.1 from a hydride's metal and 0.1 ± 0.2 from an O beside a vacancy. Beside a charged defect that was alone, with no free carriers, the shifts would be roughly 0.2 eV higher for each positive charge and lower for each negative one, which can be 100% of them, and that isn't added. The few drawn atoms leave the zero of the shifts with a hole unsure by about 0.04 eV, or 8% of a shift of 0.5 eV. In five defects' cells, a cutoff of 600 eV or four k-points moved r²SCAN's shifts by at most 0.01 eV, or 2% of their mean size. Between gases, such shifts were within about 5% of those of PySCF with all electrons, though each metal had only two or three gases. No larger cell was tried, and no second code has repeated a film.", "lab_check": "Against hydroxyls' measured O 1s shifts in eight crystalline hydroxides and oxyhydroxides, r²SCAN's were 14% (0.16 eV) off on average, mostly too small, which passes our bar of 25%. LAK's and HSE06's were 12% off. In amorphous InGaZnO₄, ZnGa₂O₄ and ZnAl₂O₄, seven separations of O 1s from a metal's line, less the same in that metal's own oxide, were 92% (0.23 eV) off in r²SCAN, which misses that bar, though the sources themselves scatter by 0.1 to 0.3 eV. The shifts of metal–metal bonds in GaSe and InSe had the right sign and were 33% too small, but are too few for a test. No shift at a vacancy or a hydride was checked.", "series": "XPS shifts: added H atoms in amorphous Ga–Zn oxide (Ga:Zn = 5:1)", "cell": {"name": "cell 7, site 93", "atoms_with_no_defect": "Ga60 Zn12 O102", "side_Å": 12.86, "film's_density_g/cm³": 5.2}, "charge": "−1", "hydrogen_is": "H on metal", "atoms_within_4_Å_of_the_defect_or_described_below,_by_their_numbers_in_this_cell,_xyz_in_Å": "H 174: 0.00 0.00 0.00; Ga 59: -1.38 0.97 -0.04; Ga 8: 1.53 0.00 -0.97; O 93: 2.19 0.94 0.54; O 124: 0.38 -0.61 -2.34; O 173: -2.18 -0.43 -1.18; O 130: -0.47 2.37 0.83; Ga 45: -1.05 -1.72 -1.90; Ga 46: 1.25 2.38 1.29; O 73: -2.72 0.60 1.22; O 121: -0.52 -0.34 2.99; O 114: 2.74 -1.43 -0.79; O 79: -0.85 -3.04 -0.59; O 101: 1.93 1.41 -2.17; O 113: 1.09 -2.74 1.77; O 135: -2.53 2.41 -0.58; Ga 18: -0.22 -2.11 2.87; Zn 69: 2.77 -2.17 1.04; Ga 31: 0.72 0.76 -3.65; O 153: -2.01 -2.37 2.22; O 125: -0.61 2.04 -3.24; Ga 22: -3.09 -0.84 2.24", "about_this_form": ["This form came from a search for H on metal, which usually isn't the lowest at this charge: in r²SCAN a hydroxyl beside a metal–metal bond is often lower.", "The film doesn't go back once this defect is undone, so its changes include a lasting rearrangement."], "atoms": [{"line": "O 1s of atom 124", "is": "the most changed O within 4 Å", "neighbours_(and_how_many_O_each_metal_has)": "Ga at 1.86 Å (4 O), Ga at 1.89 Å (4 O), Ga at 1.93 Å (5 O)", "from_the_defect_Å": 2.45, "in_the_perfect_film": "Ga at 1.80 Å (4 O), Ga at 1.89 Å (4 O), Ga at 1.95 Å (5 O)", "moved_from_there_Å": 1.53, "initial-state_shift_in_r²SCAN_eV": -0.35, "of_which_the_change_from_the_perfect_film_eV": -0.62, "shift_with_the_hole_eV": {"r²SCAN": -0.38, "LAK": -0.38, "HSE06": -0.37}}, {"line": "Ga 2p of atom 59", "is": "the nearest metal to an H on metal", "neighbours": "O at 1.88, 1.89, 1.93 and 1.98 Å; H at 1.68 Å; nearest metal Ga at 2.78 Å", "from_the_defect_Å": 1.68, "in_the_perfect_film": "O at 1.87, 1.93, 1.95, 1.95 and 1.95 Å; nearest metal Ga at 2.75 Å", "moved_from_there_Å": 0.24, "initial-state_shift_in_r²SCAN_eV": -0.18, "of_which_the_change_from_the_perfect_film_eV": -0.05, "shift_with_the_hole_eV": {"r²SCAN": -0.3, "LAK": -0.34, "HSE06": -0.31}}], "other_atoms_within_4_Å": {"columns": "the atom (and its neighbours), its distance from the defect in Å, its initial-state shift in r²SCAN, and the change in that from the perfect film, in eV", "rows": ["Ga 8 (4 O and 1 H, was 4 O) 1.81 -0.03 -0.15", "O 93 (Ga3) 2.44 0.28 -0.21", "O 173 (Ga3) 2.52 0.25 0.14", "O 130 (Ga3) 2.55 -0.75 -0.14", "Ga 45 (4 O) 2.77 0.11 -0.10", "Ga 46 (4 O) 2.98 -0.24 -0.06", "O 73 (Ga3) 3.04 -0.19 -0.05", "O 121 (Ga2) 3.06 -0.53 0.06", "O 114 (Ga2Zn) 3.19 0.21 -0.23", "O 79 (Ga2Zn) 3.21 0.31 0.01", "O 101 (Ga3) 3.23 -0.26 -0.60", "O 113 (GaZn2) 3.44 -0.49 -0.07", "O 135 (Ga3) 3.55 -0.84 -0.20", "Ga 18 (4 O) 3.57 -0.24 0.00", "Zn 69 (4 O) 3.67 0.05 -0.10", "Ga 31 (5 O) 3.80 -0.20 -0.55", "O 153 (Ga3) 3.82 0.70 -0.01", "O 125 (Ga2Zn) 3.88 -0.35 -0.19", "Ga 22 (4 O) 3.90 0.36 0.01"]}, "initial-state_shifts_in_r²SCAN_of_the_cell's_102_O": {"mean_change_from_the_perfect_film_of_the_13_within_4_Å_eV": -0.16, "greatest_eV": {"here": 0.84, "at_the_same_sites_in_the_perfect_film": 0.88}, "number_over_+0.8_eV": {"here": 3, "at_the_same_sites_in_the_perfect_film": 3}}, "rough_addition_to_the_shifts_beside_the_defect_if_it_were_alone,_with_no_background_or_free_carriers,_as_a_point_charge_in_the_film's_calculated_static_permittivity_eV": -0.24, "mean_seconds_for_one_hole_on_16_vCPUs,_with_the_last_two_starting_from_r²SCAN's_orbitals": {"the start in PBEsol": 204, "r²SCAN": 281, "LAK": 278, "HSE06": 2568}, "run_times": ["r²SCAN ground state, with core levels and field gradients, in VASP, 2 runs (174 to 175 atoms): 765 to 826 s each on 16 vCPUs (AMD EPYC).", "single points with a core hole in r²SCAN, then LAK, then HSE06, in VASP, 2 runs (175 atoms): 3,100 to 3,565 s each on 16 vCPUs (AMD EPYC).", "LAK ground state, with core levels and field gradients, in VASP (175 atoms): 717 s on 16 vCPUs (Intel Xeon).", "HSE06 ground state, with core levels and field gradients, in VASP (175 atoms): 3,924 s on 16 vCPUs (AMD EPYC)."]}